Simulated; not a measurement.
{"formula": "NaGa(TeO3)2", "space_group": "Pbca", "property": "relaxed structure and formation energy", "method": {"name": "r²SCAN", "program": "our DFT code", "known_error": "On oxides and halides in our tests, it missed measured formation enthalpies by 0.07 eV per atom and volumes by 1% on average. Its competing phases and elements may have used any of our builds. Put on one zero, their energies agreed within 0.13 meV per atom in nine of ten, but about one magnetic run in fifty ended in another state."}, "notes": ["A learned potential took the relaxation's first steps, and DFT finished it. No distortion of lower symmetry was looked for, except any that an order of spins or orbitals brings, so the crystal may be unstable against one.", "The values with spin–orbit coupling rest on a further run, with no atom moved. All the others leave it out. In our tests on six compounds, our DFT code and VASP differed by 0.01 eV per atom on average in the coupling's effect on the formation energy.", "The hull is built from a list of measured and predicted phases of these elements, in the same method. Most of those were relaxed by a learned potential and then loosely by DFT, which in a few left the potential's cell as it was.", "A label such as Te1 counts that element's sites, in the structure's order.", "The formation energy is relative to bcc Na, α-Ga, trigonal Te and O₂ molecules.", "Our list of phases has no other structure of this formula, so none was compared.", "The gap in r²SCAN is typically 20 to 30% too narrow, by our tests."], "values": {"formation_energy_eV_per_atom": -1.509, "energy_above_hull_meV_per_atom": 0, "cohesive_energy_eV_per_atom": 4.06, "band_gap_eV": 3.6, "gap_is_direct": true, "least_direct_gap_eV": 3.6, "density_g_per_cm3": 5.44, "volume_Å3_per_atom": 13.56, "magnetic_order": "none", "formation_energy_with_spin_orbit_eV_per_atom": -1.498, "band_gap_with_spin_orbit_eV": 3.56, "least_direct_gap_with_spin_orbit_eV": 3.56, "dimensions_of_bonding": 3, "is_polar": false, "nearest_neighbours_Å": {"Te–O": 1.86, "Ga–O": 1.91, "Na–O": 2.43}, "neighbours": {"Na": "8 O at 2.43 to 3.04 Å [1 more O at 3.46 Å]", "Ga": "6 O at 1.91 to 2.07 Å [GaO₆ octahedron, angles 82 to 100°]", "Te1 and Te2": "3 O at 1.86 to 1.92 Å [TeO₃ trigonal pyramid]", "O1": "1 Te at 1.92 Å, 2 Ga at 2.00 and 2.07 Å and 1 Na at 2.77 Å", "O2": "1 Te at 1.86 Å and 2 Na at 2.61 and 2.65 Å", "O3, O5 and O6": "1 Te at 1.90 to 1.92 Å, 1 Ga at 1.94 to 2.00 Å (Te–O–Ga 128 to 138°) and 1 Na at 2.43 to 2.67 Å", "O4": "1 Te at 1.90 Å, 1 Ga at 1.91 Å (Te–O–Ga 117°) and 2 Na at 2.45 and 3.04 Å"}, "shortest_distances_of_other_pairs_Å": {"Ga–Ga": 3.07, "Na–Ga": 3.14, "Na–Te": 3.4, "Na–Na": 3.92}, "lowest_mixture_of_other_formulas": [{"formula": "Na2Te4O9", "space_group": "Pccn", "share_of_atoms": 0.75, "formation_energy_eV_per_atom": -1.306}, {"formula": "Ga2O3", "space_group": "C2/m", "share_of_atoms": 0.25, "formation_energy_eV_per_atom": -2.087, "structure_is_from": "the Materials Project"}], "energy_above_that_mixture_meV_per_atom": -7}, "structure": {"cell": {"a": 7.846, "b": 13.359, "c": 10.347}, "sites": [["Na", "8c", 0.1752, 0.1424, 0.2446], ["Ga", "8c", 0.193, 0.0195, 0.5027], ["Te", "8c", 0.0478, 0.0743, 0.7894], ["Te", "8c", 0.0794, 0.734, 0.9913], ["O", "8c", 0.0003, 0.0084, 0.6282], ["O", "8c", 0.0739, 0.7355, 0.812], ["O", "8c", 0.1286, 0.1629, 0.4752], ["O", "8c", 0.1325, 0.5409, 0.3765], ["O", "8c", 0.1805, 0.5463, 0.6601], ["O", "8c", 0.2346, 0.6274, 0.021]], "relaxed_in": "r²SCAN", "before_relaxation": {"source": "a calculated one from the Materials Project", "space_group": "Pbca", "cell": {"a": 7.921, "b": 13.591, "c": 10.488}, "sites": [["Na", "8c", 0.1735, 0.143, 0.2435], ["Ga", "8c", 0.1944, 0.0199, 0.5024], ["Te", "8c", 0.0496, 0.0744, 0.7886], ["Te", "8c", 0.0799, 0.7326, 0.9899], ["O", "8c", 0.0017, 0.008, 0.6278], ["O", "8c", 0.0699, 0.7336, 0.8108], ["O", "8c", 0.1293, 0.1633, 0.473], ["O", "8c", 0.1318, 0.5414, 0.3757], ["O", "8c", 0.1809, 0.548, 0.6609], ["O", "8c", 0.2375, 0.6271, 0.0195]]}}, "notes_on_the_results": {"notes": ["Through its 8 O, Na shares faces with 1 Ga and 1 Te, edges with 2 Na and 1 Ga, and corners with 2 Ga and 5 Te. Through its 6 O, Ga shares a face with 1 Na, edges with 1 Na and 1 Ga, and corners with 2 Na and 6 Te. Through its 3 O, Te1 shares a face with 1 Na, and corners with 1 Na and 4 Ga. Through its 3 O, Te2 shares corners with 4 Na and 2 Ga.", "The relaxed crystal is itself among the listed phases, one from the Materials Project, and the Materials Project or the COD lists a sample in its space group.", "No moments survive from a start with parallel spins.", "The band gap is direct, at Γ."]}, "run_times": {"relaxation_and_ground_state": ["The learned potential PET-MAD, first guess at the structure, which DFT may not use (80 atoms): 20 s on 4 vCPUs (Intel Xeon).", "Our DFT code, r²SCAN single point, 3 runs (80 atoms): from 15 s (8 k-points) to 53 s (54 k-points) on 16 vCPUs (Intel Xeon), summing to 1.7 min.", "Our DFT code, r²SCAN relaxation (80 atoms, 12 k-points, 8 steps): 47 s on 16 vCPUs (Intel Xeon).", "Our DFT code, r²SCAN single point with band energies, 2 runs (80 atoms, 12 k-points): 32 s (bands at 4 k-points) and 72 s (bands at 28 k-points) on 16 vCPUs (Intel Xeon).", "Our DFT code, r²SCAN+SOC single point with band energies (80 atoms, 8 k-points, bands at 13 k-points): 2.9 min on 16 vCPUs (Intel Xeon).", "Together these used 1.9 vCPU-hours."]}}